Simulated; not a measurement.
{"formula": "V2O5", "space_group": "Pmmn", "property": "doping limits", "method": {"name": "r²SCAN+rVV10 supercells of the charged native defects, at one k-point, corrected for their size, and set against HSE06's band edges", "program": "VASP 6.6.1, with our DFT code for the band edges and the permittivity, and pydefect 0.10.1 for the correction", "known_error": "Where two crystals' limits differed by 0.75 eV or more, the one with the lower value had reached the higher measured carrier density in 26 of 26 p-type pairs, mostly against three oxides, and 36 of 47 n-type ones, and in wide gaps the limits can be too hopeful by 0.7 eV or more."}, "notes": ["The limits are from vacancies of V and O; interstitial V and O; the antisites O on V and V on O. Net charges are in brackets, with any spin. With its electrons paired, each is taken at its usual charges, or, if it has none, at growing charges of both signs, up to one that is too great for it, and beyond 4 only as far as its ions' full charges lead. Unpaired electrons are tried where one of those states has a level for them. A listed state needn't be the defect's stable one anywhere in the gap, and at a high charge may include carriers that the host traps beside it. The supercell has 112 atoms, and its images lie 11.0 Å apart. There, at one mean-value k-point, away from Γ, VASP relaxed 63 defect structures with PBEsol, and then, with r²SCAN+rVV10, each defect's best at each charge that it held. A relaxation stops, often at its first step in the second functional, once it is predicted to gain under 4 meV more in the first or 8 meV in the second, and that gain is counted. One that runs out of steps may have up to 50 meV left. The size correction (after Kumagai and Oba) uses a static permittivity of 5 to 27 by axis.", "A limit is the Fermi level at which the first of these native defects costs nothing, and says nothing of whether a dopant dissolves or is shallow.", "The remaining notes are on the crystal's structure and ground state.", "A real form can lie above another if it is made at high pressure or temperature. DFT can also misrank two forms, as r²SCAN puts rutile above anatase, and hcp Co above bcc.", "In our tests on thirteen oxides of pentavalent V, the gap in r²SCAN was from 13% narrower than the measured one to 30% wider, and more often wider."], "caution": "The crystal's structure or ground state is in some doubt; see the notes after the results.", "values": {"host_band_gap_eV": 3.26, "p_type_limit_above_valence_band_eV": 1.98, "n_type_limit_below_conduction_band_eV": -0.29, "growth_for_these_limits": "the best for each doping"}, "structure": {"origin_choice": 2, "cell": {"a": 3.535, "b": 11.564, "c": 4.222}, "sites": [["V", "4e", 0.25, 0.1018, 0.1118], ["O", "2a", 0.25, 0.25, 1.0064], ["O", "4e", 0.25, 0.1032, 0.4852], ["O", "4e", 0.25, 0.5687, 0.9962]], "relaxed_in": "r²SCAN+rVV10", "starting_structure": "a measured one from the Crystallography Open Database"}, "ground_state": {"method": "r²SCAN+rVV10", "program": "our DFT code", "energy_above_hull_meV_per_atom": 13, "magnetic_order": "none"}, "notes_on_the_results": {"notes": ["Aligned by the mean electrostatic potential, HSE06's valence-band top lies 0.66 eV below r²SCAN+rVV10's, and its conduction-band bottom 0.59 eV above r²SCAN+rVV10's, whose gap is 2.01 eV with the supercell's settings. HSE06 can make a gap this wide too narrow, and both limits too hopeful. In our tests the limits were up to 0.7 eV too hopeful in main-group oxides and nitrides, and the gaps fell shortest in salts, while those of titanates and a tantalate were about right. The chemical potentials are bounded by the crystal's competing phases, calculated in our DFT code with r²SCAN+rVV10 at 0 K, and by O₂ at 1000 K and 1 bar, with free energies from CODATA and the NIST-JANAF tables. Any lower form of its own formula is ignored.", "p-type limit: 1.98 eV, counted from the valence-band top into the gap. With the Fermi level there, the O vacancy (2+) costs nothing. This is in the growth that favours p-type doping most, with chemical potentials, counted from the elements at 0 K, of −5.98 eV for V and −1.10 eV for O, in equilibrium with solid V₃O₇ from the Materials Project.", "In that growth, with the Fermi level at the valence-band top, the formation energies, in the order in which the donors would pin it, are −3.96 eV for the O vacancy (2+), −11.87 eV for V on O (7+), −6.66 eV for interstitial V (4+, spin 1/2), −7.53 eV for interstitial V (5+), −6.29 eV for V on O (5+, spin 1), −7.43 eV for V on O (6+, spin 1/2), −4.48 eV for V on O (4+, spin 1/2), −1.63 eV for V on O (3+, spin 1) and 1.13 eV for V on O (2+, spin 3/2). Around the O vacancy (2+), one V atom nearby moves 1.0 Å away from the site, and then has 5 O at 1.71 to 1.99 Å.", "n-type limit: −0.29 eV, counted from the conduction-band bottom into the gap, and so inside the band. Only with the Fermi level there would interstitial O (2−) cost nothing. In a gap this wide, the error in that edge leaves it open whether n-type doping is hindered. This is in the same growth.", "In that growth, with the Fermi level at the conduction-band bottom, the formation energies, in the order in which the acceptors would pin it, are 0.58 eV for interstitial O (2−), 3.52 eV for the V vacancy (5−), 3.67 eV for the V vacancy (4−, spin 1/2), 4.14 eV for O on V (3−), 3.96 eV for O on V (2−, spin 1/2), 2.28 eV for interstitial O (−, spin 1/2) and 5.70 eV for O on V (−). Where a defect costs more at a greater charge, by these energies it never takes that charge with the Fermi level in the gap. Interstitial O (2−) has 1 V at 1.61 Å, and one V atom has moved 1.1 Å towards it.", "O on V (+) is left out, since it doesn't hold that charge here, and takes electrons from the valence band or from distant atoms. V on O (+), O on V (5−), O on V (4−) and V on O (−) are left out, since each doesn't hold that charge here, and gives electrons to the conduction band or to distant atoms. Whether a defect holds a charge was tested only in PBEsol or r²SCAN, so a state that is left out might be held with the Fermi level between r²SCAN's band edge and HSE06's. The n-type limit lies beyond r²SCAN's own band edge, so such a state could pin the Fermi level sooner. A hole or an electron in a wide orbital that is made of a band's own states is taken to move with that band's edge from r²SCAN to HSE06. The formation energies above include that change, which is 0.59 eV for V on O (2+, spin 3/2).", "The remaining notes are on the crystal's structure and ground state.", "The crystal lies 13 meV per atom above another structure of this formula, one from our own calculations in space group P4/n."]}, "run_times": {"this_property": ["Our DFT code, r²SCAN single point, 2 runs (14 atoms): 7 s (48 k-points) and 10 s (224 k-points) on 4 vCPUs.", "Our DFT code, r²SCAN single point with band energies (14 atoms, 48 k-points, bands at 97 k-points): 6 s on 16 vCPUs (AMD EPYC).", "Our DFT code, r²SCAN single point with band energies, 3 runs (14 atoms): from 6 s (48 k-points, bands at 8 k-points) to 9 s (48 k-points, bands at 31 k-points) on 4 vCPUs (Intel Xeon), summing to 23 s.", "Our DFT code, HSE06 single point with band energies (14 atoms, 64 k-points, bands at 3 k-points): 33 s on 16 vCPUs (AMD EPYC).", "Our DFT code, r²SCAN DFPT Γ-point phonons, permittivity and Born charges with their ground state (14 atoms, 100 k-points, further k-points of its own for the field's response): 23 s on 16 vCPUs (AMD EPYC).", "pydefect, finite-size charge corrections, 81 runs: 2 to 5 s each on 4 vCPUs, summing to 4.3 min.", "Its runs, timed or not, include those on the perfect crystal, and any on an element, but not those behind its hull of competing phases."]}}